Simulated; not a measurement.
{"formula": "CaFe2As2", "space_group": "I4/mmm", "property": "relaxed structure and formation energy", "method": {"name": "r²SCAN", "program": "dft", "known_error": "On magnetic metals in our tests, it missed measured formation enthalpies by 0.08 eV per atom and volumes by 2% on average. Its competing phases and elements may have used any of our builds. Put on one zero, their energies agreed within 0.13 meV per atom in nine of ten, but about one magnetic run in fifty ended in another state."}, "notes": ["The hull is built from a list of measured and predicted phases of these elements, in the same method. Most of those were relaxed by a learned potential and then loosely by DFT, which in a few left the potential's cell as it was.", "In our tests the cohesive energies of 22 transition metals missed by 0.4 eV per atom on average, and a compound carries its elements' errors in proportion.", "The states at the Fermi level are averaged over about 0.1 eV.", "Our list of phases has no other structure of this formula, so none was compared.", "r²SCAN puts the magnetic metals Cr, Fe and Co too low in energy beside many of their compounds, so one that has been made can seem unstable, most of all where that element is among its competing phases. In our tests, the formation energies of CoSb, Co₂P, Zr₂Co, HfCo₂, FeGe, FeSi and Cr₃Si lay about 0.1 to 0.2 eV per atom above measured ones, but those of Pt's alloys with Cr or Fe (CrPt₃, FePt, FePt₃ and Fe₃Pt) lay about as far below.", "In square sheets of Fe in tetrahedra, r²SCAN gives moments that are too large, and often a gap. Real crystals with such sheets are mostly metals, with smaller moments or, as in FeSe and LiFeAs, no magnetic order.", "r²SCAN can give a metal moments that are too large, or that the real one lacks, and can choose the wrong order."], "caution": "Some of these results are doubtful; see the notes after them.", "structure": {"cell": {"a": 3.896, "c": 12.245}, "sites": [["Ca", "2a", 0, 0, 0], ["Fe", "4d", 0, 0.5, 0.25], ["As", "4e", 0, 0, 0.3672]], "relaxed_in": "r²SCAN", "before_relaxation": {"source": "a calculated one from the Materials Project", "space_group": "I4/mmm", "cell": {"a": 3.883, "c": 11.802}, "sites": [["Ca", "2a", 0, 0, 0], ["Fe", "4d", 0, 0.5, 0.25], ["As", "4e", 0, 0, 0.3762]]}}, "values": {"formation_energy_eV_per_atom": -0.583, "energy_above_hull_meV_per_atom": 7, "cohesive_energy_eV_per_atom": 4.01, "band_gap_eV": 0.0, "states_at_fermi_level_per_eV_per_atom": 0.11, "unenhanced_sommerfeld_coefficient_mJ_per_K2_per_mol_of_atoms": 0.26, "density_g_per_cm3": 5.39, "volume_Å3_per_atom": 18.58, "magnetic_order": "antiferromagnetic", "kind_of_order_is_decided_in_this_method": true, "net_moment_μB_per_formula_unit": 0.0, "dimensions_of_bonding": 3, "is_polar": false, "nearest_neighbours_Å": {"Fe–As": 2.42, "Ca–As": 3.2}, "neighbours": {"Ca": "8 As at 3.20 Å [CaAs₈ cube]", "Fe": "4 As at 2.42 Å and 4 Fe at 2.75 Å [FeAs₄ tetrahedron]", "As": "4 Fe at 2.42 Å and 4 Ca at 3.20 Å"}, "shortest_distances_of_other_pairs_Å": {"Ca–Fe": 3.63, "Ca–Ca": 3.9}, "lowest_mixture_of_other_formulas": [{"formula": "CaFeAs2", "space_group": "P2_1/m", "share_of_atoms": 0.739, "formation_energy_eV_per_atom": -0.736, "structure_is_from": "our own calculations"}, {"formula": "Fe14As", "space_group": "P-1", "share_of_atoms": 0.231, "formation_energy_eV_per_atom": -0.029, "structure_is_from": "our own calculations"}, {"formula": "CaAs", "space_group": "P-62m", "share_of_atoms": 0.031, "formation_energy_eV_per_atom": -1.288, "structure_is_from": "the Materials Project"}], "energy_above_that_mixture_meV_per_atom": 7}, "measured": ["Measured: Sommerfeld coefficient 1.08 mJ/(K²·mol of atoms) (single crystal, relaxation calorimetry)."], "notes_on_the_results": {"notes": ["DFT reaches this structure both by itself and after a learned potential has taken the relaxation's first steps. No distortion of lower symmetry was looked for, except any that an order of spins or orbitals brings, so the crystal may be unstable against one.", "Through its 8 As, Ca shares faces with 4 Ca, edges with 4 Ca and 8 Fe, and corners with 16 Fe. Through its 4 As, Fe shares edges with 4 Ca and 4 Fe, and corners with 8 Ca and 4 Fe (Fe–As–Fe 107°).", "The formation energy is relative to fcc Ca, ferromagnetic bcc Fe and black As (not its usual form).", "In its magnetic order, a distortion strains the crystal by up to 2.1%, which is averaged out in the structure that is given.", "It has no gap, as the valence and conduction bands overlap, by at least 0.51 eV."]}, "run_times": {"relaxation_and_ground_state": ["r²SCAN single point, 12 runs: from 4 s (5 atoms, 512 k-points, light settings) to 18 s (10 atoms, 256 k-points, spin-polarised, light settings) on 4 vCPUs (AMD EPYC), summing to 99 s.", "r²SCAN single point, 5 runs (spin-polarised): from 9 s (10 atoms, 288 k-points, light settings) to 15 s (20 atoms, 128 k-points, light settings) on 16 vCPUs (AMD EPYC), summing to 58 s.", "r²SCAN relaxation, 5 runs (5 atoms): from 6 s (512 k-points, 4 steps) to 32 s (512 k-points, spin-polarised, 15 steps) on 4 vCPUs (AMD EPYC), summing to 66 s.", "r²SCAN relaxation, 7 runs (spin-polarised): from 10 s (10 atoms, 225 k-points, 2 steps) to 29 s (20 atoms, 100 k-points, 6 steps) on 16 vCPUs (AMD EPYC), summing to 2.0 min.", "r²SCAN single point with band energies, 3 runs (10 atoms, 504 k-points, spin-polarised): from 13 s (bands at 18 k-points) to 32 s (bands at 211 k-points) on 16 vCPUs (AMD EPYC), summing to 76 s.", "Together these used 79 vCPU-minutes."]}}